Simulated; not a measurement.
{"formula": "CuTe2Cl", "space_group": "P2_1/c", "property": "band gap", "method": {"name": "HSE06, without phonons or spin–orbit coupling, but for the values that name the coupling", "program": "dft", "known_error": "In our tests on 80 compounds of Cu or Ag, HSE06 missed the measured gap by 0.35 eV on average, and was usually too narrow."}, "notes": ["HSE06's band edges were sought on its k-mesh, at points where the ground state's bands lie at or near their edges, and where its own levels pointed to a narrower gap. So a place that symmetry doesn't fix is usually taken from those bands, and is only rough.", "The change that spin–orbit coupling makes to the gap is from HSE06 made self-consistent with it.", "Coordinates of k are in the reciprocal axes of the conventional cell."], "caution": "The crystal's structure or ground state is in some doubt; see the notes after the results.", "structure": {"cell": {"a": 8.167, "b": 4.976, "c": 12.093, "beta": 117.49}, "sites": [["Cu", "4e", 0.1721, 0.1451, 0.2484], ["Te", "4e", 0.2653, 0.0094, 0.6351], ["Te", "4e", 0.4181, 0.7061, 0.8591], ["Cl", "4e", 0.0887, 0.1038, 0.877]], "relaxed_in": "r²SCAN+rVV10", "starting_structure": "a measured one from the Crystallography Open Database"}, "values": {"band_gap_eV": 1.2, "gap_type": "indirect", "valence_top_at": "near k = (0.1, 0.41, 0.04)", "conduction_bottom_at": "Γ", "least_direct_gap_eV": 1.55, "least_direct_gap_at": "near k = (0.42, 0.33, 0.08)", "band_gap_with_spin_orbit_eV": 1.17, "least_direct_gap_with_spin_orbit_eV": 1.54}, "measured": ["Measured: optical gap 1.2 eV (single crystal, 298 K, spectral reflectance)."], "ground_state": {"method": "r²SCAN+rVV10", "program": "dft", "energy_above_hull_meV_per_atom": 0, "band_gap_eV": 0.62, "band_gap_with_spin_orbit_eV": 0.6, "magnetic_order": "none"}, "notes_on_the_results": {"notes": ["The remaining notes are on the crystal's structure and ground state.", "Learned potentials relaxed some other structures of this formula and put them higher, and DFT didn't calculate them, so one may still be lower."]}, "run_times": {"this_property": ["HSE06 single point with band energies (16 atoms, 36 k-points, bands at 8 k-points): 51 s on 32 vCPUs (AMD EPYC).", "HSE06 single point with band energies (16 atoms, 12 k-points, bands at 2 k-points): 33 s on 16 vCPUs (AMD EPYC).", "HSE06+SOC single point with band energies (16 atoms, 12 k-points, bands at 2 k-points): 2.9 min on 32 vCPUs (AMD EPYC).", "Together these used 2.2 vCPU-hours."]}}